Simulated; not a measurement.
{"formula": "AgSO3F", "space_group": "C2/m", "property": "refractive index and optical absorption", "method": {"name": "r²SCAN+rVV10 by independent particles, moved to HSE06's gap, without excitons, local fields, phonons or spin–orbit coupling", "program": "dft", "known_error": "In our tests on 54 crystals with direct gaps over 1.2 eV, it missed the refractive index measured below the gap by 3% on average, while Abbe numbers were about a quarter too high, and absorption near the edge was often only half the measured."}, "notes": ["Local fields would lower the index and the absorption most for light polarised perpendicular to its layers. In our tests on four layered semiconductors, that index less the one within the layers was 0.2 to 0.6 too high, so a large birefringence may be half the real one, and a small one many times too small or of the wrong sign.", "The remaining notes are on the crystal's structure and ground state.", "r²SCAN+rVV10 puts Cu's and Ag's filled d levels too high, so such a compound's gap is typically 0.8 to 1.5 eV too narrow, and can close."], "caution": "Some of these results are doubtful; see the notes after them.", "values": {"refractive_index_at_long_wavelengths": 1.64, "electronic_permittivity": 2.68, "refractive_index_at_589_nm": 1.65, "refractive_index_at_589_nm_by_polarisation": {"nearly perpendicular to the ab plane": 1.61, "at 3° from a": 1.67, "along b": 1.67}, "birefringence_at_long_wavelengths": 0.057, "birefringence_at_589_nm": 0.059, "abbe_number": 67, "onset_of_direct_absorption_at_1_per_μm_eV": 5.51, "onset_above_band_gap_eV": 0.84, "onset_of_direct_absorption_at_10_per_μm_eV": 7.21, "direct_absorption_at_589_nm_per_μm": 0, "efficiency_of_an_ideal_solar_cell_0.5_μm_thick_by_direct_absorption_percent": 0.0}, "structure": {"cell": {"a": 9.237, "b": 7.799, "c": 4.599, "beta": 99.46}, "sites": [["Ag", "4g", 0, 0.2517, 0], ["S", "4i", 0.273, 0, 0.3669], ["O", "4i", 0.116, 0, 0.2631], ["O", "8j", 0.1532, 0.3425, 0.6859], ["F", "4i", 0.2843, 0, 0.7172]], "relaxed_in": "r²SCAN+rVV10", "starting_structure": "a calculated one from the Open Quantum Materials Database"}, "ground_state": {"method": "r²SCAN+rVV10", "program": "dft", "energy_above_hull_meV_per_atom": 20, "magnetic_order": "none"}, "notes_on_the_results": {"notes": ["Every transition is moved up by 1.50 eV, which makes the least direct gap 4.71 eV, as in HSE06. The band gap in HSE06 is 4.67 eV, and without phonons nothing is absorbed between the two.", "The transition across r²SCAN+rVV10's least direct gap, at Γ, is weak: its Kane energy 2|p|²/m is 0.07 eV, as a mean over polarisations. That is summed over the 2 transitions within about 0.03 eV of the lowest. No transition at that point up to 3.0 eV higher has a mean Kane energy of 1 eV.", "Direct absorption that is under 1 per μm, but can still matter in a thick piece, begins at the least direct gap of 4.71 eV.", "Some polarisation reaches 1 per μm at 5.36 eV, and at 5.62 eV all of them do, a spread of 0.26 eV. The first polarisation lies at 5° from a and the last along b, 90° apart.", "Up to 12 eV, the mean ε₂, smoothed by 0.1 eV, has peaks of 0.60 at 7.3 eV and 3.6 at 11.8 eV.", "Spin–orbit coupling, which is left out, narrows the band gap by 0.06 eV, and may move the onsets by as much.", "The onsets share the error of HSE06's gap. In our tests on crystals other than halides to which it gave 4 to 6 eV, HSE06 missed 14 measured band gaps by 0.4 eV on average, nearly always too narrow, and 28 edges of absorption by as much, either way.", "The remaining notes are on the crystal's structure and ground state.", "The crystal lies 20 meV per atom above another structure of this formula, one from the Materials Project in space group P2_1."]}, "run_times": {"this_property": ["HSE06 single point with band energies (12 atoms, 36 k-points, bands at 5 k-points): 14 s on 16 vCPUs (AMD EPYC).", "r²SCAN+rVV10 single point with independent-particle optics (12 atoms, 108 k-points, 86 bands, k·p interpolation between the k-points): 42 s on 4 vCPUs (AMD EPYC).", "r²SCAN+rVV10 single point with independent-particle optics (12 atoms, 108 k-points, 1 k-point for the optics, 20 empty bands): 22 s on 4 vCPUs (AMD EPYC).", "Together these used 8.0 vCPU-minutes."]}}